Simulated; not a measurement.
{"formula": "RuAl", "space_group": "Pm-3m", "property": "the elastic constants, and the bulk, shear and Young's moduli", "method": {"name": "small strains, starting from the crystal as relaxed in vdW-DF3-opt2", "program": "VASP 6.6.1", "run_in": "vdW-DF3-opt2", "as_run": ["VASP strained the relaxed crystal, in vdW-DF3-opt2."], "in_general": "The cell is strained slightly along each independent direction, its atoms are relaxed, and the elastic constants are read from the stresses, in the ground state's own method and magnetic order. The moduli are Hill's means for a dense polycrystal at 0 K. They say how a perfect crystal gives at first, and nothing of when it yields or breaks. Our DFT code, VASP or ABINIT gives the forces and stresses, and our own scripts fit the constants to them. Outside our DFT code they also relax the atoms, and they correct VASP's stress for its cutoff."}, "notes": ["VASP strained the relaxed crystal, in vdW-DF3-opt2."], "values": {"bulk_modulus_in_GPa": 213, "shear_modulus_in_GPa": 109, "Young's_modulus_in_GPa": 280}, "structure": {"cell": {"a": 2.988}, "sites": [["Ru", "1a", 0, 0, 0], ["Al", "1b", 0.5, 0.5, 0.5]], "relaxed_in": "vdW-DF3-opt2", "starting_structure": "a measured one from the Crystallography Open Database"}, "notes_on_the_results": {"notes": ["Elastic constants in GPa (atoms relaxed under strains of about 2%): C₁₁ = 330, C₁₂ = 155, C₄₄ = 127.", "A polycrystal, by Hill's mean: bulk modulus 213 GPa, shear modulus 109 GPa, Young's modulus 280 GPa, Poisson's ratio 0.28."]}, "run_times": {"this_calculation": ["The learned potential PET-OMat, finite-difference Hessian to precondition DFT's relaxation, 2 runs (2 atoms): 1 s each on 4 vCPUs (Intel Xeon).", "VASP, vdW-DF3-opt2 relaxation in a fixed cell for the elastic constants, 2 runs (2 atoms, 27×27×27 k-mesh, 1 step): 2.4 to 2.5 min each on 16 vCPUs.", "Together these used 78 vCPU-minutes."]}}